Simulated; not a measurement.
{"formula": "CdAu2F8", "space_group": "P4/mcc", "property": "orbital make-up of the electronic states", "method": {"name": "r²SCAN, with Löwdin's projections of the states", "program": "our DFT code", "known_error": "In our tests on 61 crystals, our DFT code and VASP agreed within 0.05 eV on a centre and 1 point on a share nine times in ten, but another choice of orbitals often changes a share by 10 to 60% of itself, and typically moves a centre by 0.1 eV, or by 0.3 for an early metal's d and 0.7 for a metal's p."}, "notes": ["Our DFT code projects the states on free atoms' orbitals, made orthogonal by Löwdin's method, and our own script averages over energy, so counts and shares are approximate.", "A shell's centre is the mean energy of the middle 80% of its filled states, over all its element's atoms, and its marks are the means around their 10% and 90% points. Its count includes its share of the bonds, so a formally empty shell has one too.", "What a shell has below the lowest energy that is counted, as in the 2s bands of N, O and F, is left out, so its count can be short.", "In our tests against measurement (in arXiv:1505.05245 and arXiv:2007.11150), r²SCAN put the d states of Zn and Cd 1.6 to 3.2 eV too high.", "Energies are from the valence-band top, and states are counted down to −12 eV, or −17 for Cd 4d. A shell may have gaps between its marks, so its centre is a mean and needn't be a level. Weight in a distant band can pull a mark far out, and the centre too.", "The shares of the highest filled and the lowest empty state are means over any states that are degenerate with them. Those within 0.3 eV can differ, since a flatter band nearby can outweigh that state.", "The rest of the states lies in shells that aren't named, such as most elements' outer s, or in no orbital, as between the atoms. Most metals' empty p shells aren't projected on, so their neighbours' counts and shares take in part of that weight.", "These states are calculated without spin–orbit coupling, which would split Au 5d.", "The remaining notes are on the crystal's structure and ground state.", "In our tests on compounds of Rh, Ir, Pd, Pt or Au with oxygen or a halogen, the gap in r²SCAN was typically 30 to 50% narrower than HSE06's, which may itself be too wide.", "With spin–orbit coupling a gap in r²SCAN is usually too narrow, so it needn't be nearer the real one than the gap without."], "caution": "The crystal's structure or ground state is in some doubt; see the notes after the results.", "values": {"filled_shells": {"Cd 4d": {"electrons_per_atom": 9.9, "centre_eV": -5.5, "lower_mark_eV": -6.5, "upper_mark_eV": -3.2}, "Au 5d": {"electrons_per_atom": 8.6, "centre_eV": -2.67, "lower_mark_eV": -5.9, "upper_mark_eV": -0.4}, "F 2p": {"electrons_per_atom": 5.6, "centre_eV": -2.93, "lower_mark_eV": -5.8, "upper_mark_eV": -0.7}}, "shares_within_0.3_eV_of_the_valence_band_top_percent": {"F 2p": 53, "Au 5d": 44, "the rest": 2}, "shares_within_0.3_eV_of_the_conduction_band_bottom_percent": {"Au 5d": 50, "F 2p": 41, "the rest": 9}, "shares_of_the_highest_filled_state_percent": {"F 2p": 54, "Au 5d": 44, "the rest": 2}, "shares_of_the_lowest_empty_state_percent": {"Au 5d": 49, "F 2p": 38, "the rest": 12}}, "structure": {"cell": {"a": 5.755, "c": 10.317}, "sites": [["Cd", "2a", 0, 0, 0.25], ["Au", "4e", 0, 0.5, 0], ["F", "16n", 0.1468, 0.3073, 0.1302]], "relaxed_in": "r²SCAN", "starting_structure": "a measured one from the Crystallography Open Database"}, "ground_state": {"method": "r²SCAN", "program": "our DFT code", "energy_above_hull_meV_per_atom": 0, "magnetic_order": "none"}, "notes_on_the_results": {"notes": ["The remaining notes are on the crystal's structure and ground state.", "Learned potentials relaxed some other structures of this formula and put them higher, and DFT didn't calculate them, so one may still be lower."]}, "run_times": {"this_property": ["Our DFT code, r²SCAN single point with density of states (22 atoms, 75 k-points, 600-point k-mesh for the density of states): 25 s on 16 vCPUs (AMD EPYC)."]}}